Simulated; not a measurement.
{"material": "Ca₂In on 6H-SiC(000-1)", "family": "contacts to silicon carbide", "design": {"semiconductor": "6H-SiC", "face": "(000-1)", "contact": "Ca2In"}, "name": "Ca₂In on 6H-SiC(000-1)", "semiconductor": "6H-SiC", "semiconductor_face": "(000-1)", "contact": "Ca2In", "contact_structure": "relaxed from COD 7222694", "contact_space_group": "Pnma", "spin": "none, so any magnetic order is left out", "terminating_element": null, "segregated_element": null, "method": "Periodic cells of alternating semiconductor and contact, each with two interfaces and its own orientation of the contact, which takes the strain. The learned potential PET-MAD chose each cell's endings and arrangement. Our DFT code then relaxed all but the semiconductor's middle in r²SCAN (PAW, 480 eV). A barrier joins r²SCAN's Fermi level to the bulk's HSE06 band edges through the electrostatic potential in that middle, with spin–orbit coupling in the valence edge. It is the named face's, and the interface energy is the mean of that face's and the opposite one's. The interface energy is against the bulk semiconductor and the strained contact, whose strain energy is the learned potential's, at the chemical potentials given, which are in the middle of any range that is left free, and against the pure element for any added atoms. That with no reservoir has each cell at the potentials that favour it least, of those that the two crystals allow. A relaxation has settled once its forces are under 0.12 eV/Å and the next step promises under 0.03 eV, or once they are under 0.35 eV/Å and two steps have gained under 0.03 eV.", "check_against_measurements": {"summary": "This method failed its comparison with measurements on such contacts. Against 8 published barriers of cleanly laid or reacted contacts on bare 6H-SiC, it was 0.39 eV off (root mean square), and 0.18 eV too high on average. Seven more, on oxygen-covered 3C-SiC, were 0.71 eV too low. Over all 15, the difference between two contacts was 0.51 eV off, which is worse than the 0.41 eV of predicting none, and had the right sign in only 12 of 23 pairs that differ by 0.2 eV or more. Most compounds, and interface energies, are unchecked. The calculated gaps are 0.11 to 0.14 eV under the measured ones in Hara's thesis (Kyoto University). So these values are this method's, and aren't known to be a real contact's.", "properties": {}}, "notes": ["on this polar face the barrier is rough, as the potential's slope in the semiconductor's middle is followed in a straight line to the face", "every interface is clean and at 0 K; the search lets the outer 3 to 4 Å of each crystal mix, which for a reactive metal can take up most or all of the contact, as that may be only 11 Å thick", "the search is short and can miss the lowest arrangement, and the barriers have no image lowering or band bending", "the k-mesh is shifted to leave out the zone's centre, so states at a band's very edge aren't sampled; a negative barrier means that the Fermi level lies in the band, and its size is rough", "VASP supplied the band edges' small steps from the k-mesh to the true extrema, and the spin–orbit shift", "the search could add or remove outer atoms, so the element that meets the contact needn't be the one that usually ends this face"], "caution": "Some of these results are doubtful; see the notes after them.", "electron_barrier_eV": 2.4, "hole_barrier_eV": 0.51, "hse06_band_gap_eV": 2.91, "interface_energy_J_per_m2": 1.35, "interface_energy_with_no_reservoir_J_per_m2": 1.4, "values_are": "means over the cells", "cells_without_a_result": 0, "barrier_standard_error_eV": 0.32, "barrier_standard_error_is": "from these cells' scatter", "chemical_potentials_against_the_elements_eV": {"Si": -0.36, "C": -0.36, "Ca": -0.35, "In": -0.7}, "cells": [{"contact_face": "(101)", "contact_strains_percent": [0.3, -0.8], "area_angstrom2": 65.6, "formula": "C72Ca17In8Si72", "electron_barrier_eV": 2.07, "hole_barrier_eV": 0.83, "interface_energy_J_per_m2": 1.39, "rough_electron_barrier_at_the_opposite_face_eV": 1.13, "k_mesh": [6, 2, 1], "largest_force_eV_per_angstrom": 0.072, "relaxation_settled": true, "thickest_mixed_layer_angstrom": 0.0, "contact_atoms": 25, "contact_atoms_over_3.6_angstrom_from_the_semiconductors": 13, "structure_from_the_learned_potential": {"lattice_angstrom": [[4.615, 2.664, 0.0], [-6.153, 10.658, 0.0], [1.328, -5.048, 34.663]], "species": ["In", "Ca", "Ca", "In", "Ca", "Ca", "In", "Si", "Si", "Si", "Si", "Si", "Si", "Si", "Si", "C", "C", "C", "C", "C", "C", "C", "C", "Si", "Si", "Si", "Si", "Si", "Si", "Si", "Si", "C", "C", "C", "C", "C", "C", "C", "C", "Si", "Si", "Si", "Si", "Si", "Si", "Si", "Si", "C", "C", "C", "C", "C", "C", "C", "C", "Si", "Si", "Si", "Si", "Si", "Si", "Si", "Si", "C", "C", "C", "C", "C", "C", "C", "C", "Si", "Si", "Si", "Si", "Si", "Si", "Si", "Si", "C", "C", "C", "C", "C", "C", "C", "C", "Si", "Si", "Si", "Si", "Si", "Si", "Si", "Si", "C", "C", "C", "C", "C", "C", "C", "C", "Si", "Si", "Si", "Si", "Si", "Si", "Si", "Si", "C", "C", "C", "C", "C", "C", "C", "C", "Si", "Si", "Si", "Si", "Si", "Si", "Si", "Si", "C", "C", "C", "C", "C", "C", "C", "C", "Si", "Si", "Si", "Si", "Si", "Si", "Si", "Si", "C", "C", "C", "C", "C", "C", "C", "C", "Ca", "Ca", "Ca", "Ca", "In", "Ca", "In", "In", "Ca", "Ca", "Ca", "In", "Ca", "Ca", "In", "Ca", "Ca", "Ca"], "cartesian_positions_angstrom": [[3.088, 4.129, -15.194], [-0.026, 9.327, -13.078], [0.917, 2.802, -13.062], [-3.21, 9.958, -12.932], [1.772, 6.144, -12.955], [-1.748, 12.87, -12.838], [-1.496, 6.412, -12.706], [-1.594, 9.807, -10.444], [1.555, 4.419, -10.446], [-0.035, 7.104, -10.407], [-0.026, 1.73, -10.406], [-3.017, 7.095, -10.381], [-4.568, 9.763, -10.375], [-1.499, 4.486, -10.384], [3.009, 1.781, -10.35], [-0.009, 8.908, -9.851], [1.546, 6.237, -9.838], [-1.544, 11.571, -9.797], [0.008, 3.542, -9.787], [-3.056, 8.862, -9.735], [3.057, 3.551, -9.725], [-4.634, 11.52, -9.718], [-1.521, 6.22, -9.674], [-0.003, 8.894, -7.898], [1.541, 6.222, -7.898], [-1.541, 11.557, -7.88], [0.004, 3.549, -7.88], [-3.067, 8.881, -7.854], [3.068, 3.551, -7.851], [-4.625, 11.54, -7.846], [-1.53, 6.219, -7.821], [-4.616, 7.995, -7.265], [1.527, 7.996, -7.265], [-1.543, 2.674, -7.264], [-3.07, 10.659, -7.253], [0.015, 5.326, -7.256], [-1.526, 8.003, -7.246], [1.531, 2.662, -7.244], [-1.546, 13.319, -7.236], [-4.615, 7.994, -5.355], [-3.073, 10.659, -5.351], [-3.082, 5.328, -5.354], [-1.532, 7.999, -5.346], [-1.538, 2.671, -5.357], [0.009, 5.327, -5.352], [-0.001, -0.001, -5.344], [1.536, 2.664, -5.348], [-1.536, 11.544, -4.72], [1.54, 0.887, -4.72], [0.003, 8.885, -4.721], [-3.076, 8.881, -4.725], [1.54, 6.219, -4.722], [-1.537, 6.216, -4.73], [3.075, 3.557, -4.723], [-0.0, 3.553, -4.721], [-1.538, 11.546, -2.831], [1.538, 0.888, -2.831], [0.0, 8.882, -2.831], [-3.077, 8.882, -2.831], [1.538, 6.217, -2.831], [-1.538, 6.217, -2.831], [3.077, 3.553, -2.831], [0.0, 3.553, -2.831], [-3.077, 12.434, -2.204], [0.0, 1.776, -2.204], [-1.538, 9.77, -2.204], [-4.615, 9.77, -2.204], [0.0, 7.105, -2.204], [-3.077, 7.105, -2.204], [1.538, 4.441, -2.204], [-1.538, 4.441, -2.204], [-3.077, 12.434, -0.317], [0.0, 1.776, -0.317], [-1.538, 9.77, -0.317], [-4.615, 9.77, -0.317], [0.0, 7.105, -0.317], [-3.077, 7.105, -0.317], [1.538, 4.441, -0.317], [-1.538, 4.441, -0.317], [-4.615, 7.993, 0.307], [-3.077, 10.658, 0.307], [-3.077, 5.329, 0.307], [-1.538, 7.993, 0.307], [-1.538, 2.664, 0.307], [0.0, 5.329, 0.307], [0.0, 0.0, 0.307], [1.538, 2.664, 0.307], [-4.615, 7.993, 2.2], [-3.077, 10.658, 2.2], [-3.077, 5.329, 2.2], [-1.538, 7.993, 2.2], [-1.538, 2.664, 2.2], [0.0, 5.329, 2.2], [0.0, 0.0, 2.2], [1.538, 2.664, 2.2], [-3.077, 12.434, 2.831], [0.0, 1.776, 2.831], [-1.538, 9.77, 2.831], [-4.615, 9.77, 2.831], [0.0, 7.105, 2.831], [-3.077, 7.105, 2.831], [1.538, 4.441, 2.831], [-1.538, 4.441, 2.831], [-3.075, 12.432, 4.721], [-0.0, 1.777, 4.723], [-1.538, 9.764, 4.726], [-4.613, 9.767, 4.721], [-0.001, 7.103, 4.729], [-3.078, 7.101, 4.727], [1.538, 4.441, 4.725], [-1.54, 4.439, 4.728], [-1.535, 11.54, 5.336], [1.538, 0.888, 5.334], [0.002, 8.876, 5.358], [-3.077, 8.874, 5.345], [1.536, 6.217, 5.357], [-1.538, 6.213, 5.355], [3.075, 3.554, 5.341], [-0.001, 3.555, 5.35], [-1.539, 11.533, 7.231], [3.071, 3.548, 7.238], [-4.616, 11.542, 7.228], [0.001, 3.552, 7.248], [1.542, 6.217, 7.257], [-1.536, 6.22, 7.255], [-3.08, 8.872, 7.244], [0.0, 8.877, 7.262], [-1.542, 13.313, 7.809], [-3.079, 10.648, 7.822], [1.532, 2.663, 7.846], [-1.539, 2.665, 7.858], [-0.001, 10.646, 7.867], [0.0, 5.33, 7.875], [-1.54, 7.989, 7.869], [-3.064, 5.328, 7.885], [-1.545, 13.288, 9.711], [-3.104, 10.656, 9.735], [-1.499, 2.641, 9.775], [1.555, 2.612, 9.767], [0.008, 5.332, 9.787], [-1.568, 8.031, 9.787], [-0.032, 10.699, 9.801], [1.537, 7.99, 9.806], [-4.623, 11.514, 10.338], [3.098, 3.536, 10.362], [-1.57, 11.553, 10.368], [-0.004, 8.866, 10.407], [0.001, 3.547, 10.426], [-3.088, 8.902, 10.41], [1.549, 6.21, 10.439], [-1.532, 6.242, 10.456], [1.598, 4.198, 12.106], [-3.43, 7.381, 12.324], [0.21, 0.652, 12.367], [-1.589, 4.403, 12.351], [-0.234, 7.249, 12.385], [-2.443, 10.565, 12.453], [2.316, 2.263, 14.464], [-4.665, 9.365, 14.955], [-0.942, 8.262, 15.257], [-0.338, 1.615, 15.939], [0.826, 5.066, 15.594], [-2.305, 5.198, 16.272], [-2.689, 11.214, 16.797], [-3.683, 7.678, 17.82], [1.935, 3.106, 18.168], [-1.244, 3.286, 18.918], [-0.198, 6.764, 18.523], [-5.542, 10.728, 19.087]]}, "structure_relaxed_in_r2scan": {"lattice_angstrom": [[4.615, 2.664, 0.0], [-6.153, 10.658, 0.0], [1.377, -5.281, 34.668]], "species": ["In", "Ca", "Ca", "In", "Ca", "Ca", "In", "Si", "Si", "Si", "Si", "Si", "Si", "Si", "Si", "C", "C", "C", "C", "C", "C", "C", "C", "Si", "Si", "Si", "Si", "Si", "Si", "Si", "Si", "C", "C", "C", "C", "C", "C", "C", "C", "Si", "Si", "Si", "Si", "Si", "Si", "Si", "Si", "C", "C", "C", "C", "C", "C", "C", "C", "Si", "Si", "Si", "Si", "Si", "Si", "Si", "Si", "C", "C", "C", "C", "C", "C", "C", "C", "Si", "Si", "Si", "Si", "Si", "Si", "Si", "Si", "C", "C", "C", "C", "C", "C", "C", "C", "Si", "Si", "Si", "Si", "Si", "Si", "Si", "Si", "C", "C", "C", "C", "C", "C", "C", "C", "Si", "Si", "Si", "Si", "Si", "Si", "Si", "Si", "C", "C", "C", "C", "C", "C", "C", "C", "Si", "Si", "Si", "Si", "Si", "Si", "Si", "Si", "C", "C", "C", "C", "C", "C", "C", "C", "Si", "Si", "Si", "Si", "Si", "Si", "Si", "Si", "C", "C", "C", "C", "C", "C", "C", "C", "Ca", "Ca", "Ca", "Ca", "In", "Ca", "In", "In", "Ca", "Ca", "Ca", "In", "Ca", "Ca", "In", "Ca", "Ca", "Ca"], "cartesian_positions_angstrom": [[3.078, 4.272, -15.248], [-0.026, 9.356, -13.09], [0.961, 2.832, -13.11], [-3.175, 10.098, -12.828], [1.79, 6.132, -12.899], [-1.721, 13.063, -12.797], [-1.502, 6.424, -12.667], [-1.597, 9.797, -10.432], [1.549, 4.391, -10.495], [-0.034, 7.099, -10.401], [-0.022, 1.735, -10.461], [-3.012, 7.086, -10.379], [-4.58, 9.766, -10.367], [-1.495, 4.487, -10.363], [2.999, 1.743, -10.372], [-0.009, 8.898, -9.846], [1.545, 6.221, -9.857], [-1.548, 11.556, -9.784], [0.001, 3.537, -9.783], [-3.066, 8.851, -9.731], [3.062, 3.528, -9.754], [-4.643, 11.515, -9.708], [-1.519, 6.218, -9.653], [-0.003, 8.888, -7.891], [1.543, 6.211, -7.91], [-1.542, 11.553, -7.873], [0.004, 3.541, -7.891], [-3.07, 8.87, -7.851], [3.072, 3.54, -7.878], [-4.627, 11.537, -7.847], [-1.526, 6.214, -7.811], [-4.618, 7.989, -7.254], [1.53, 7.987, -7.261], [-1.542, 2.663, -7.269], [-3.074, 10.65, -7.245], [0.018, 5.318, -7.25], [-1.526, 7.998, -7.233], [1.534, 2.659, -7.243], [-1.547, 13.315, -7.232], [-4.617, 7.99, -5.351], [-3.074, 10.656, -5.349], [-3.083, 5.323, -5.354], [-1.532, 7.996, -5.342], [-1.54, 2.663, -5.362], [0.011, 5.322, -5.353], [-0.005, -0.004, -5.346], [1.535, 2.663, -5.352], [-1.538, 11.543, -4.718], [1.538, 0.885, -4.722], [0.003, 8.882, -4.719], [-3.077, 8.879, -4.723], [1.541, 6.215, -4.723], [-1.536, 6.212, -4.731], [3.074, 3.553, -4.722], [-0.003, 3.549, -4.724], [-1.538, 11.546, -2.831], [1.538, 0.888, -2.831], [0.0, 8.882, -2.831], [-3.077, 8.882, -2.831], [1.538, 6.217, -2.831], [-1.538, 6.217, -2.831], [3.077, 3.553, -2.831], [0.0, 3.553, -2.831], [-3.077, 12.434, -2.204], [0.0, 1.776, -2.204], [-1.538, 9.77, -2.204], [-4.615, 9.77, -2.204], [0.0, 7.105, -2.204], [-3.077, 7.105, -2.204], [1.538, 4.441, -2.204], [-1.538, 4.441, -2.204], [-3.077, 12.434, -0.317], [0.0, 1.776, -0.317], [-1.538, 9.77, -0.317], [-4.615, 9.77, -0.317], [0.0, 7.105, -0.317], [-3.077, 7.105, -0.317], [1.538, 4.441, -0.317], [-1.538, 4.441, -0.317], [-4.615, 7.993, 0.307], [-3.077, 10.658, 0.307], [-3.077, 5.329, 0.307], [-1.538, 7.993, 0.307], [-1.538, 2.664, 0.307], [0.0, 5.329, 0.307], [0.0, 0.0, 0.307], [1.538, 2.664, 0.307], [-4.615, 7.993, 2.2], [-3.077, 10.658, 2.2], [-3.077, 5.329, 2.2], [-1.538, 7.993, 2.2], [-1.538, 2.664, 2.2], [0.0, 5.329, 2.2], [0.0, 0.0, 2.2], [1.538, 2.664, 2.2], [-3.077, 12.434, 2.831], [0.0, 1.776, 2.831], [-1.538, 9.77, 2.831], [-4.615, 9.77, 2.831], [0.0, 7.105, 2.831], [-3.077, 7.105, 2.831], [1.538, 4.441, 2.831], [-1.538, 4.441, 2.831], [-3.074, 12.435, 4.723], [-0.0, 1.777, 4.724], [-1.537, 9.768, 4.724], [-4.613, 9.77, 4.72], [0.001, 7.105, 4.726], [-3.076, 7.104, 4.724], [1.538, 4.44, 4.727], [-1.538, 4.44, 4.727], [-1.534, 11.544, 5.338], [1.539, 0.891, 5.336], [0.003, 8.879, 5.352], [-3.077, 8.878, 5.34], [1.537, 6.217, 5.356], [-1.537, 6.215, 5.35], [3.075, 3.556, 5.347], [-0.002, 3.554, 5.352], [-1.536, 11.54, 7.23], [3.073, 3.55, 7.245], [-4.616, 11.547, 7.229], [0.004, 3.552, 7.25], [1.545, 6.219, 7.253], [-1.534, 6.222, 7.244], [-3.078, 8.877, 7.233], [0.003, 8.884, 7.25], [-1.538, 13.32, 7.826], [-3.076, 10.653, 7.822], [1.535, 2.665, 7.862], [-1.54, 2.67, 7.87], [0.004, 10.65, 7.865], [0.002, 5.332, 7.873], [-1.539, 7.994, 7.854], [-3.061, 5.331, 7.875], [-1.532, 13.283, 9.72], [-3.095, 10.659, 9.714], [-1.494, 2.633, 9.78], [1.563, 2.605, 9.776], [-0.001, 5.328, 9.769], [-1.578, 8.037, 9.751], [-0.037, 10.712, 9.787], [1.528, 8.001, 9.773], [-4.603, 11.513, 10.374], [3.103, 3.536, 10.388], [-1.562, 11.554, 10.381], [-0.006, 8.864, 10.391], [-0.003, 3.546, 10.442], [-3.085, 8.906, 10.409], [1.53, 6.222, 10.446], [-1.539, 6.247, 10.439], [1.588, 4.228, 12.076], [-3.498, 7.439, 12.306], [0.178, 0.739, 12.347], [-1.614, 4.453, 12.269], [-0.244, 7.278, 12.213], [-2.593, 10.677, 12.408], [2.35, 2.338, 14.523], [-4.764, 9.362, 14.912], [-0.93, 8.236, 15.235], [-0.305, 1.641, 15.96], [0.823, 5.102, 15.554], [-2.298, 5.194, 16.209], [-2.717, 11.169, 16.786], [-3.686, 7.65, 17.76], [1.937, 3.102, 18.075], [-1.221, 3.259, 18.923], [-0.174, 6.762, 18.48], [-5.528, 10.639, 19.045]]}}, {"contact_face": "(100)", "contact_strains_percent": [-0.8, -6.9], "area_angstrom2": 49.2, "formula": "C54Ca17In8Si54", "electron_barrier_eV": 2.72, "hole_barrier_eV": 0.19, "interface_energy_J_per_m2": 1.32, "rough_electron_barrier_at_the_opposite_face_eV": 0.61, "k_mesh": [6, 4, 1], "largest_force_eV_per_angstrom": 0.077, "relaxation_settled": true, "thickest_mixed_layer_angstrom": 0.0, "contact_atoms": 25, "contact_atoms_over_3.6_angstrom_from_the_semiconductors": 17, "structure_from_the_learned_potential": {"lattice_angstrom": [[4.615, 2.664, 0.0], [-4.615, 7.993, 0.0], [0.54, 2.022, 38.189]], "species": ["Ca", "Ca", "Ca", "Ca", "Ca", "In", "In", "Si", "Si", "Si", "Si", "Si", "Si", "C", "C", "C", "C", "C", "C", "Si", "Si", "Si", "Si", "Si", "Si", "C", "C", "C", "C", "C", "C", "Si", "Si", "Si", "Si", "Si", "Si", "C", "C", "C", "C", "C", "C", "Si", "Si", "Si", "Si", "Si", "Si", "C", "C", "C", "C", "C", "C", "Si", "Si", "Si", "Si", "Si", "Si", "C", "C", "C", "C", "C", "C", "Si", "Si", "Si", "Si", "Si", "Si", "C", "C", "C", "C", "C", "C", "Si", "Si", "Si", "Si", "Si", "Si", "C", "C", "C", "C", "C", "C", "Si", "Si", "Si", "Si", "Si", "Si", "C", "C", "C", "C", "C", "C", "Si", "Si", "Si", "Si", "Si", "Si", "C", "C", "C", "C", "C", "C", "Ca", "Ca", "Ca", "Ca", "In", "In", "Ca", "Ca", "Ca", "Ca", "In", "In", "Ca", "Ca", "Ca", "Ca", "In", "In"], "cartesian_positions_angstrom": [[-3.09, 8.898, -16.003], [-1.524, 6.184, -14.269], [3.047, 3.594, -14.185], [-0.005, 8.889, -12.81], [-0.004, 3.557, -12.761], [1.53, 6.231, -12.741], [-3.077, 8.881, -12.722], [0.029, 7.051, -10.4], [-3.044, 7.164, -10.398], [3.01, 1.778, -10.397], [1.575, 4.499, -10.398], [-1.606, 4.447, -10.396], [0.031, 1.718, -10.393], [0.001, 3.555, -9.866], [0.001, 8.883, -9.865], [-1.539, 6.221, -9.783], [3.076, 3.554, -9.782], [1.536, 6.22, -9.67], [-3.077, 8.884, -9.665], [0.0, 8.883, -7.9], [0.0, 3.554, -7.9], [-1.537, 6.22, -7.873], [3.077, 3.554, -7.871], [1.538, 6.219, -7.82], [-3.076, 8.883, -7.818], [-1.526, 2.663, -7.257], [-0.008, 5.32, -7.257], [-3.08, 5.344, -7.258], [-0.008, 10.649, -7.257], [-1.525, 7.992, -7.256], [1.535, 2.679, -7.257], [-3.078, 5.337, -5.35], [-1.53, 7.993, -5.349], [-1.53, 2.664, -5.349], [-0.004, 5.324, -5.35], [-0.004, -0.005, -5.35], [1.538, 2.673, -5.35], [0.001, 8.882, -4.72], [1.539, 0.889, -4.732], [1.539, 6.218, -4.732], [-1.538, 6.218, -4.724], [3.078, 3.553, -4.724], [0.001, 3.553, -4.72], [0.0, 8.882, -2.831], [1.538, 0.888, -2.831], [1.538, 6.217, -2.831], [-1.538, 6.217, -2.831], [3.077, 3.553, -2.831], [0.0, 3.553, -2.831], [-1.538, 9.77, -2.204], [0.0, 1.776, -2.204], [0.0, 7.105, -2.204], [-3.077, 7.105, -2.204], [1.538, 4.441, -2.204], [-1.538, 4.441, -2.204], [-1.538, 9.77, -0.317], [0.0, 1.776, -0.317], [0.0, 7.105, -0.317], [-3.077, 7.105, -0.317], [1.538, 4.441, -0.317], [-1.538, 4.441, -0.317], [-3.077, 5.329, 0.307], [-1.538, 7.993, 0.307], [-1.538, 2.664, 0.307], [0.0, 5.329, 0.307], [0.0, 0.0, 0.307], [1.538, 2.664, 0.307], [-3.077, 5.329, 2.2], [-1.538, 7.993, 2.2], [-1.538, 2.664, 2.2], [0.0, 5.329, 2.2], [0.0, 0.0, 2.2], [1.538, 2.664, 2.2], [-1.538, 9.77, 2.831], [0.0, 1.776, 2.831], [0.0, 7.105, 2.831], [-3.077, 7.105, 2.831], [1.538, 4.441, 2.831], [-1.538, 4.441, 2.831], [-1.538, 9.769, 4.728], [-0.002, 1.775, 4.728], [0.001, 7.104, 4.727], [-3.076, 7.104, 4.727], [1.538, 4.439, 4.729], [-1.539, 4.437, 4.728], [0.001, 8.881, 5.344], [1.537, 0.889, 5.343], [1.537, 6.213, 5.351], [-1.536, 6.212, 5.342], [3.075, 3.551, 5.35], [-0.0, 3.551, 5.351], [1.533, 0.887, 7.246], [-1.541, 6.208, 7.244], [3.078, 3.55, 7.255], [0.004, 3.553, 7.256], [-0.0, 8.879, 7.248], [1.537, 6.215, 7.257], [-1.545, 7.985, 7.822], [-0.001, -0.0, 7.849], [-3.076, 5.324, 7.846], [-1.535, 2.663, 7.853], [1.537, 2.664, 7.864], [-0.001, 5.324, 7.867], [-1.559, 7.978, 9.737], [-1.521, 2.68, 9.769], [0.005, 10.616, 9.787], [1.568, 2.63, 9.792], [1.512, 8.01, 9.783], [-0.023, 5.368, 9.801], [-0.024, 8.86, 10.344], [-3.063, 8.863, 10.397], [3.094, 3.556, 10.411], [1.552, 6.23, 10.403], [-1.554, 6.234, 10.406], [-0.006, 3.544, 10.441], [1.498, 4.447, 12.04], [0.103, 1.382, 12.283], [-1.063, 8.2, 12.461], [-1.978, 4.843, 12.405], [-3.603, 7.413, 14.838], [0.617, 5.482, 14.73], [2.214, 2.72, 15.462], [-0.714, 7.746, 16.463], [-1.375, 3.592, 16.354], [-4.113, 8.306, 17.994], [-2.588, 5.668, 18.595], [2.075, 2.916, 18.661], [0.554, 5.559, 18.858], [-1.095, 8.403, 20.199], [-0.89, 2.721, 20.271], [-2.527, 5.55, 21.989], [-4.074, 8.23, 22.097], [0.539, 5.569, 22.17]]}, "structure_relaxed_in_r2scan": {"lattice_angstrom": [[4.615, 2.664, 0.0], [-4.615, 7.993, 0.0], [0.509, 2.064, 38.207]], "species": ["Ca", "Ca", "Ca", "Ca", "Ca", "In", "In", "Si", "Si", "Si", "Si", "Si", "Si", "C", "C", "C", "C", "C", "C", "Si", "Si", "Si", "Si", "Si", "Si", "C", "C", "C", "C", "C", "C", "Si", "Si", "Si", "Si", "Si", "Si", "C", "C", "C", "C", "C", "C", "Si", "Si", "Si", "Si", "Si", "Si", "C", "C", "C", "C", "C", "C", "Si", "Si", "Si", "Si", "Si", "Si", "C", "C", "C", "C", "C", "C", "Si", "Si", "Si", "Si", "Si", "Si", "C", "C", "C", "C", "C", "C", "Si", "Si", "Si", "Si", "Si", "Si", "C", "C", "C", "C", "C", "C", "Si", "Si", "Si", "Si", "Si", "Si", "C", "C", "C", "C", "C", "C", "Si", "Si", "Si", "Si", "Si", "Si", "C", "C", "C", "C", "C", "C", "Ca", "Ca", "Ca", "Ca", "In", "In", "Ca", "Ca", "Ca", "Ca", "In", "In", "Ca", "Ca", "Ca", "Ca", "In", "In"], "cartesian_positions_angstrom": [[-3.098, 8.91, -16.1], [-1.516, 6.179, -14.426], [3.043, 3.603, -14.347], [-0.003, 8.889, -12.773], [-0.006, 3.557, -12.724], [1.531, 6.229, -12.754], [-3.077, 8.878, -12.732], [0.031, 7.047, -10.403], [-3.042, 7.17, -10.401], [3.004, 1.778, -10.4], [1.578, 4.505, -10.398], [-1.612, 4.448, -10.401], [0.035, 1.713, -10.396], [-0.0, 3.556, -9.87], [-0.001, 8.884, -9.867], [-1.54, 6.221, -9.782], [3.076, 3.553, -9.78], [1.537, 6.221, -9.657], [-3.077, 8.883, -9.648], [-0.0, 8.884, -7.903], [0.0, 3.555, -7.905], [-1.538, 6.22, -7.875], [3.076, 3.554, -7.873], [1.538, 6.219, -7.817], [-3.076, 8.883, -7.812], [-1.525, 2.665, -7.254], [-0.009, 5.321, -7.253], [-3.081, 5.343, -7.253], [-0.009, 10.65, -7.251], [-1.525, 7.993, -7.25], [1.533, 2.68, -7.251], [-3.08, 5.337, -5.35], [-1.529, 7.993, -5.348], [-1.529, 2.664, -5.35], [-0.006, 5.324, -5.35], [-0.006, -0.005, -5.349], [1.535, 2.673, -5.349], [0.001, 8.883, -4.722], [1.538, 0.889, -4.737], [1.538, 6.217, -4.738], [-1.539, 6.218, -4.728], [3.076, 3.554, -4.728], [0.0, 3.554, -4.723], [0.0, 8.882, -2.831], [1.538, 0.888, -2.831], [1.538, 6.217, -2.831], [-1.538, 6.217, -2.831], [3.077, 3.553, -2.831], [0.0, 3.553, -2.831], [-1.538, 9.77, -2.204], [0.0, 1.776, -2.204], [0.0, 7.105, -2.204], [-3.077, 7.105, -2.204], [1.538, 4.441, -2.204], [-1.538, 4.441, -2.204], [-1.538, 9.77, -0.317], [0.0, 1.776, -0.317], [0.0, 7.105, -0.317], [-3.077, 7.105, -0.317], [1.538, 4.441, -0.317], [-1.538, 4.441, -0.317], [-3.077, 5.329, 0.307], [-1.538, 7.993, 0.307], [-1.538, 2.664, 0.307], [0.0, 5.329, 0.307], [0.0, 0.0, 0.307], [1.538, 2.664, 0.307], [-3.077, 5.329, 2.2], [-1.538, 7.993, 2.2], [-1.538, 2.664, 2.2], [0.0, 5.329, 2.2], [0.0, 0.0, 2.2], [1.538, 2.664, 2.2], [-1.538, 9.77, 2.831], [0.0, 1.776, 2.831], [0.0, 7.105, 2.831], [-3.077, 7.105, 2.831], [1.538, 4.441, 2.831], [-1.538, 4.441, 2.831], [-1.535, 9.769, 4.73], [-0.0, 1.776, 4.731], [0.004, 7.103, 4.728], [-3.072, 7.105, 4.728], [1.539, 4.439, 4.732], [-1.537, 4.437, 4.73], [0.006, 8.881, 5.341], [1.539, 0.891, 5.344], [1.54, 6.213, 5.353], [-1.533, 6.212, 5.341], [3.077, 3.551, 5.352], [0.001, 3.551, 5.354], [1.539, 0.89, 7.242], [-1.531, 6.204, 7.238], [3.082, 3.551, 7.255], [0.006, 3.554, 7.257], [0.011, 8.88, 7.238], [1.543, 6.213, 7.256], [-1.533, 7.988, 7.818], [0.007, 0.0, 7.854], [-3.066, 5.324, 7.852], [-1.53, 2.662, 7.867], [1.54, 2.666, 7.873], [0.007, 5.322, 7.879], [-1.551, 7.967, 9.705], [-1.514, 2.677, 9.774], [0.012, 10.604, 9.77], [1.576, 2.626, 9.788], [1.518, 8.011, 9.767], [-0.015, 5.364, 9.798], [-0.013, 8.858, 10.34], [-3.046, 8.848, 10.387], [3.102, 3.545, 10.418], [1.55, 6.228, 10.425], [-1.545, 6.239, 10.416], [-0.004, 3.538, 10.476], [1.521, 4.435, 12.038], [0.134, 1.383, 12.189], [-1.084, 8.147, 12.386], [-1.902, 4.778, 12.298], [-3.548, 7.267, 14.808], [0.512, 5.517, 14.786], [2.216, 2.693, 15.378], [-0.755, 7.783, 16.491], [-1.42, 3.572, 16.343], [-4.139, 8.328, 17.983], [-2.623, 5.7, 18.477], [2.032, 2.968, 18.527], [0.51, 5.6, 18.88], [-1.14, 8.47, 20.126], [-0.913, 2.737, 20.208], [-2.554, 5.601, 21.865], [-4.112, 8.282, 22.138], [0.511, 5.627, 22.207]]}}], "notes_on_the_results": {"notes": ["at hole barriers under 0.48 eV the Fermi level is inside r²SCAN's own valence band, whose holes may hold the barrier up", "the search could add or remove atoms at the chemical potentials given, as if from a reservoir, and the interface energy includes what that gained; had the two crystals been their only source, with pure elements left over, the same cells would give 1.40 J/m², or less if those elements reacted in turn"]}, "run_times": ["structure search with the learned potential PET-MAD, 2 runs (133 to 169 atoms): 573 to 793 s each on 16 vCPUs (AMD EPYC).", "r²SCAN relaxation in our DFT code, 2 runs (133 to 169 atoms): 174 to 187 s each on 16 vCPUs (Intel Xeon).", "r²SCAN single point in our DFT code (169 atoms): 330 s on 16 vCPUs (Intel Xeon).", "r²SCAN single point in our DFT code (133 atoms): 281 s on 16 vCPUs (Intel Xeon)."]}